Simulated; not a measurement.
{"formula": "Ag2AsOF5", "space_group": "Imm2", "property": "surface energy and band edges", "of": {"face": "(1 0 0)", "termination": "F, with Ag2AsOF3 at 1.80 Å beneath it as cut"}, "method": {"name": "r²SCAN on a slab", "program": "dft"}, "notes": ["The cut isn't flat, but goes round some atoms.", "The cut breaks 8.1 Ag–F (2.42 Å) bonds per nm², for the two new faces together.", "The slab is bare and stoichiometric. A learned potential (PET-OMat) chose its cut and starting positions, from which r²SCAN relaxed it, with its middle held.", "The remaining notes are on the crystal's structure and ground state.", "r²SCAN puts Cu's and Ag's filled d levels too high, so such a compound's gap is typically 1 to 2 eV too narrow, and can close."], "caution": "Some of these results are doubtful; see the notes after them.", "values": {"surface_energy_J_per_m2": null, "ionisation_energy_eV": null, "electron_affinity_eV": null}, "structure": {"cell": {"a": 6.196, "b": 7.875, "c": 6.275}, "sites": [["Ag", "4d", 0, 0.2426, 0], ["As", "2a", 0, 0, 0.4384], ["O", "2a", 0, 0, 0.1694], ["F", "2a", 0, 0, 0.7221], ["F", "4c", 0.2908, 0, 0.4627], ["F", "4d", 0, 0.224, 0.4628]], "relaxed_in": "r²SCAN", "starting_structure": "a calculated one, made by putting other elements into a structure from the Materials Project or the Crystallography Open Database and relaxing it with the learned potential PET-OMat", "slab": {"atoms": 36, "thickness_A": 12.4, "surface_cell": {"a": 6.27, "b": 7.87, "gamma": 90.0}}}, "ground_state": {"method": "r²SCAN", "program": "dft", "energy_above_hull_meV_per_atom": 66, "magnetic_order": "none"}, "notes_on_the_results": {"notes": ["More than 3.5 Å below the face, neighbouring atoms move 0.8 Å against each other as the slab relaxes, so it may no longer be a piece of this crystal. So its figures are unreliable, and none is given as a value."], "on_the_method": {"known_error": "None applies, since it gives no value."}}, "run_times": {"this_property": ["The learned potential PET-OMat, first guess at the structure, which DFT may not use (9 atoms): 10 s on 4 vCPUs (AMD EPYC).", "The learned potential PET-OMat, screening and relaxations of candidate slabs, 3 runs (at most 128 atoms): from 57 s (1 face) to 4.7 min (12 faces) on 16 vCPUs (Intel Xeon), summing to 7.5 min.", "r²SCAN relaxation in a fixed cell, 4 runs (9 k-points, cell with vacuum): from 20 s (27 atoms, 11 steps) to 58 s (45 atoms, 11 steps) on 16 vCPUs, summing to 2.5 min.", "r²SCAN single point, 6 runs: from 10 s (9 atoms, 80 k-points) to 49 s (36 atoms, 12 k-points, cell with vacuum) on 4 vCPUs, summing to 2.1 min.", "r²SCAN single point, 2 runs (45 atoms, cell with vacuum): 16 s (16 k-points) and 23 s (8 k-points) on 16 vCPUs (AMD EPYC).", "r²SCAN single point with band energies (45 atoms, 16 k-points, bands at 24 k-points, cell with vacuum): 54 s on 16 vCPUs (AMD EPYC).", "r²SCAN single point with band energies, 2 runs (9 atoms, bands at 1 k-point): 8 s (4×4×4 k-mesh) and 8 s (48 k-points) on 4 vCPUs (AMD EPYC).", "HSE06 single point with band energies (9 atoms, 4×4×4 k-mesh, bands at 1 k-point): 29 s on 16 vCPUs (AMD EPYC).", "HSE06 single point (27 atoms, 9 k-points, cell with vacuum): 38 s on 16 vCPUs (AMD EPYC).", "Together these used 3.5 vCPU-hours.", "These runs were for 3 cuts of its faces together."]}}